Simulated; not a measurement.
{"formula": "Cr19S30", "space_group": "P-1", "property": "relaxed structure and formation energy", "method": {"name": "r²SCAN", "program": "dft", "known_error": "On magnetic metals in our tests, it missed measured formation enthalpies by 0.08 eV per atom and volumes by 2% on average. Its competing phases and elements may have used any of our builds. Put on one zero, their energies agreed within 0.13 meV per atom in nine of ten, but about one magnetic run in fifty ended in another state."}, "notes": ["A learned potential took the relaxation's first steps, and DFT finished it. No distortion of lower symmetry was looked for, except any that an order of spins or orbitals brings, so the crystal may be unstable against one.", "The hull is built from a list of measured and predicted phases of these elements, in the same method. Most of those were relaxed by a learned potential and then loosely by DFT, which in a few left the potential's cell as it was.", "In our tests the cohesive energies of 22 transition metals missed by 0.4 eV per atom on average, and a compound carries its elements' errors in proportion.", "The states at the Fermi level are averaged over about 0.1 eV.", "A label such as Cr1 counts that element's sites, in the structure's order.", "The formation energy is relative to antiferromagnetic bcc Cr and orthorhombic S₈.", "Without a U, r²SCAN can turn an insulating sulfide or selenide with moments into a metal, as r²SCAN did GaV₄S₈ in our tests, though most such metals had no gap in HSE06 either.", "r²SCAN can give a metal moments that are too large, or that the real one lacks, and can choose the wrong order.", "r²SCAN's large moments on Cr made several metals' volumes over 5% too large in our tests."], "caution": "Some of these results are doubtful; see the notes after them.", "structure": {"cell": {"a": 8.88, "b": 10.379, "c": 10.716, "alpha": 80.77, "beta": 72.5, "gamma": 67.23}, "sites": [["Cr", "1a", 0, 0, 0], ["Cr", "2i", 0.0246, 0.3229, 0.9828], ["Cr", "2i", 0.1007, 0.1965, 0.599], ["Cr", "2i", 0.2025, 0.3982, 0.2002], ["Cr", "2i", 0.207, 0.0649, 0.1933], ["Cr", "2i", 0.2256, 0.7293, 0.1881], ["Cr", "2i", 0.2951, 0.6019, 0.8016], ["Cr", "2i", 0.3804, 0.4707, 0.414], ["Cr", "2i", 0.4015, 0.7999, 0.3959], ["Cr", "2i", 0.4215, 0.1304, 0.3817], ["S", "2i", 0.0003, 0.0449, 0.7731], ["S", "2i", 0.0033, 0.3647, 0.7645], ["S", "2i", 0.0073, 0.6999, 0.7829], ["S", "2i", 0.1851, 0.7059, 0.4235], ["S", "2i", 0.1913, 0.3545, 0.4294], ["S", "2i", 0.2022, 0.034, 0.4262], ["S", "2i", 0.2069, 0.4446, 0.9722], ["S", "2i", 0.2051, 0.7664, 0.9676], ["S", "2i", 0.2153, 0.095, 0.9702], ["S", "2i", 0.3849, 0.1036, 0.6236], ["S", "2i", 0.3915, 0.7537, 0.6278], ["S", "2i", 0.3957, 0.4348, 0.6345], ["S", "2i", 0.4062, 0.1716, 0.1653], ["S", "2i", 0.4156, 0.8396, 0.1711], ["S", "2i", 0.4161, 0.494, 0.1792]], "relaxed_in": "r²SCAN", "before_relaxation": {"source": "a calculated one from the Materials Project", "space_group": "P-1", "cell": {"a": 8.881, "b": 10.396, "c": 10.735, "alpha": 80.86, "beta": 72.46, "gamma": 67.15}, "sites": [["Cr", "1a", 0, 0, 0], ["Cr", "2i", 0.0224, 0.3223, 0.9863], ["Cr", "2i", 0.1058, 0.1962, 0.6018], ["Cr", "2i", 0.2028, 0.3972, 0.2015], ["Cr", "2i", 0.2041, 0.0635, 0.1974], ["Cr", "2i", 0.2238, 0.7292, 0.1891], ["Cr", "2i", 0.2932, 0.6015, 0.8032], ["Cr", "2i", 0.3796, 0.4717, 0.4145], ["Cr", "2i", 0.3962, 0.8, 0.3982], ["Cr", "2i", 0.4164, 0.1333, 0.3845], ["S", "2i", 0.0036, 0.045, 0.7732], ["S", "2i", 0.0048, 0.3649, 0.7675], ["S", "2i", 0.0087, 0.7004, 0.7796], ["S", "2i", 0.1817, 0.7056, 0.4236], ["S", "2i", 0.1887, 0.3574, 0.4318], ["S", "2i", 0.1982, 0.0345, 0.4297], ["S", "2i", 0.2069, 0.4429, 0.973], ["S", "2i", 0.2067, 0.7662, 0.9681], ["S", "2i", 0.2128, 0.0941, 0.9744], ["S", "2i", 0.3901, 0.1028, 0.6234], ["S", "2i", 0.3932, 0.7522, 0.6284], ["S", "2i", 0.3972, 0.4341, 0.6341], ["S", "2i", 0.404, 0.1697, 0.1682], ["S", "2i", 0.4129, 0.8386, 0.1738], ["S", "2i", 0.4149, 0.4945, 0.1797]]}}, "values": {"formation_energy_eV_per_atom": -0.981, "energy_above_hull_meV_per_atom": 31, "cohesive_energy_eV_per_atom": 4.14, "band_gap_eV": 0.0, "states_at_fermi_level_per_eV_per_atom": 0.28, "unenhanced_sommerfeld_coefficient_mJ_per_K2_per_mol_of_atoms": 0.66, "density_g_per_cm3": 3.73, "volume_Å3_per_atom": 17.7, "magnetic_order": "ferromagnetic", "kind_of_order_is_decided_in_this_method": false, "net_moment_μB_per_formula_unit": 54.0, "dimensions_of_bonding": 3, "is_polar": false, "nearest_neighbours_Å": {"Cr–S": 2.31}, "neighbours": {"Cr1, Cr4, Cr5 and Cr9": "6 S at 2.34 to 2.45 Å [CrS₆ octahedron, angles 86 to 94°]", "Cr2, Cr6, Cr8 and Cr10": "6 S at 2.31 to 2.50 Å and 1 Cr at 2.99 to 3.01 Å [CrS₆ octahedron, angles 85 to 101°]", "Cr3 and Cr7": "6 S at 2.40 to 2.43 Å and 2 Cr at 2.99 to 3.01 Å [CrS₆ octahedron, angles 85 to 96°]", "S1, S2, S3, S4, S5, S6, S7, S8, S10, S11, S12 and S15": "4 Cr at 2.36 to 2.50 Å", "S9, S13 and S14": "3 Cr at 2.31 to 2.39 Å"}, "lowest_mixture_of_other_formulas": [{"formula": "Cr2S3", "space_group": "R-3", "share_of_atoms": 0.969, "formation_energy_eV_per_atom": -1.044, "structure_is_from": "the Materials Project"}, {"formula": "S", "share_of_atoms": 0.031}], "energy_above_that_mixture_meV_per_atom": 31}, "notes_on_the_results": {"notes": ["Through its 6 S, each Cr shares faces with 0 to 2 Cr, edges with 0 to 6 Cr, and corners with 2 to 12 Cr (Cr–S–Cr 128 to 136°).", "Another structure of this formula, one from the Materials Project in space group P-1 too, is level with the crystal, and has nearly the same volume.", "The magnetic order is undecided, since the lowest states are too close to rank with confidence."]}, "run_times": {"relaxation_and_ground_state": ["The learned potential PET-OMat, first guess at the structure, which DFT may not use (49 atoms): 15 s on 4 vCPUs (AMD EPYC).", "r²SCAN single point, 61 runs: from 24 s (49 atoms, 18 k-points, spin-polarised) to 3.0 min (49 atoms, 120 k-points, spin-polarised) on 16 vCPUs, summing to 69 min.", "r²SCAN relaxation, 7 runs (49 atoms, 60 k-points, spin-polarised): from 2.6 min (7 steps) to 3.4 min (6 steps) on 16 vCPUs, summing to 21 min.", "r²SCAN single point with band energies, 4 runs (49 atoms, 120 k-points, spin-polarised): from 2.4 min (bands at 15 k-points) to 4.4 min (bands at 95 k-points) on 16 vCPUs (AMD EPYC), summing to 14 min.", "Together these used 27 vCPU-hours."]}}